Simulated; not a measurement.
{"formula": "BeAsH", "space_group": "Pmc2_1", "property": "relaxed structure and formation energy", "method": {"name": "r²SCAN", "program": "dft", "known_error": "On compounds other than oxides and halides in our tests, it missed measured formation enthalpies by 0.06 eV per atom and volumes by 1.6% on average. Its competing phases and elements may have used any of our builds. Put on one zero, their energies agreed within 0.13 meV per atom in nine of ten, but about one magnetic run in fifty ended in another state."}, "notes": ["A learned potential took the relaxation's first steps, and DFT finished it. No distortion of lower symmetry was looked for, except any that an order of spins or orbitals brings, so the crystal may be unstable against one.", "The hull is built from a list of measured and predicted phases of these elements, in the same method. Most of those were relaxed by a learned potential and then loosely by DFT, which in a few left the potential's cell as it was.", "The formation energy leaves out zero-point energy, which matters with so much hydrogen.", "The formation energy is relative to hcp Be, black As (not its usual form) and H₂ molecules.", "Our list of phases has no other structure of this formula, so none was compared."], "caution": "Some of these results are doubtful; see the notes after them.", "structure": {"cell": {"a": 3.93, "b": 5.257, "c": 3.764}, "sites": [["Be", "2a", 0, 0.1472, 0], ["As", "2b", 0.5, 0.3503, 0.0639], ["H", "2a", 0, 0.1099, 0.6235]], "relaxed_in": "r²SCAN", "before_relaxation": {"source": "a calculated one from the Open Quantum Materials Database", "space_group": "Pmc2_1", "cell": {"a": 3.929, "b": 5.247, "c": 3.771}, "sites": [["Be", "2a", 0, 0.1451, 0], ["As", "2b", 0.5, 0.3479, 0.0638], ["H", "2a", 0, 0.1157, 0.6187]]}}, "values": {"formation_energy_eV_per_atom": -0.125, "energy_above_hull_meV_per_atom": 39, "cohesive_energy_eV_per_atom": 3.13, "band_gap_eV": 0.36, "gap_is_direct": false, "least_direct_gap_eV": 1.31, "density_g_per_cm3": 3.63, "volume_Å3_per_atom": 12.96, "magnetic_order": "none", "dimensions_of_bonding": 3, "is_polar": true, "nearest_neighbours_Å": {"Be–H": 1.43, "Be–As": 2.25}, "neighbours": {"Be": "2 H at 1.43 Å (101° apart) and 2 As at 2.25 Å (As–Be–As 122°) [BeH₂As₂, with angles of 100, 101, 114 and 122°]", "As": "2 Be at 2.25 Å and 2 As at 2.45 Å", "H": "2 Be at 1.43 Å (117° apart)"}, "shortest_distances_of_other_pairs_Å": {"Be–Be": 2.44}, "lowest_mixture_of_other_formulas": [{"formula": "BeAs2", "space_group": "C2/c", "share_of_atoms": 0.5, "formation_energy_eV_per_atom": -0.238, "structure_is_by_analogy": true}, {"formula": "BeH2", "space_group": "Ibam", "share_of_atoms": 0.5, "formation_energy_eV_per_atom": -0.09, "structure_is_from": "the Materials Project"}], "energy_above_that_mixture_meV_per_atom": 39}, "notes_on_the_results": {"notes": ["With a gap as narrow as this crystal's, r²SCAN can put the wrong valley lowest, as it does in Ge.", "Through its 2 As and 2 H, Be shares corners with 4 Be (Be–H/As–Be 117 to 122°).", "No moments survive from a start with parallel spins.", "The band gap is indirect, from Γ to the zone-boundary point k = (0.5, 0.5, 0). The least direct gap lies at the zone-boundary point k = (0.5, 0.5, 0). Here k is in the reciprocal axes of the conventional cell.", "In r²SCAN, a gap as narrow as this crystal's is often half the real one, or less."]}, "run_times": {"relaxation_and_ground_state": ["The learned potential PET-MAD, first guess at the structure, which DFT may not use (6 atoms): 8 s on 4 vCPUs (Intel Xeon).", "r²SCAN single point, 2 runs (6 atoms): 5 s (480 k-points) and 8 s (120 k-points, spin-polarised) on 4 vCPUs.", "r²SCAN relaxation (6 atoms, 240 k-points, 8 steps): 12 s on 4 vCPUs (Intel Xeon).", "r²SCAN single point with band energies, 3 runs (6 atoms, 280 k-points): from 5 s (bands at 7 k-points) to 10 s (bands at 15 k-points) on 4 vCPUs (Intel Xeon), summing to 25 s.", "Together these used 3.9 vCPU-minutes."]}}